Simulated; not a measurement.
{"formula": "MnPd", "space_group": "P4/mmm", "property": "optical response and colour of a metal", "method": {"name": "r²SCAN", "program": "dft", "known_error": "In our tests on 21 metals, its reflectance near 633 nm missed the measured one by 4 percentage points in the median, but by 19 to 28 in copper, TiN and AuAl₂, and in an earlier test by 38 in VN."}, "notes": ["The spectrum is that of independent particles, without local fields or spin–orbit coupling. The free electrons' damping isn't calculated, but taken as 0.1 eV. The transitions between bands are smeared by 0.1 eV, and their lifetimes, which would smooth peaks and dips, are left out.", "A reflectance is a flat surface's at normal incidence, and the colour is that of its mirror reflection in daylight. They and ε are means over polarisations. The film is free-standing and has that mean ε, and the sunlight is AM1.5G. The sphere is far smaller than the wavelength, and a value for a range is a mean over photon energy.", "These are the figures of the magnetic order that is given, and can change much with that order. The plasma energy and colour can be far off if the moments are false.", "The lowest plasmon is taken as the first energy at which ε₁ rises through zero with an ε₂ under 2, or under 5 if that zero is sharp. The strongest peak of energy loss can lie far higher. Over 8 eV ε₁ often grazes zero, so the plasmon can be many eV wide, and another zero could have counted. Its energy hasn't been tested against measurement.", "The remaining notes are on the crystal's structure and ground state.", "r²SCAN can give a metal moments that are too large, or that the real one lacks, and can choose the wrong order.", "r²SCAN's large moments on Mn made several metals' volumes over 5% too large in our tests."], "caution": "The crystal's structure or ground state is in some doubt; see the notes after the results.", "structure": {"cell": {"a": 2.847, "c": 3.626}, "sites": [["Mn", "1a", 0, 0, 0], ["Pd", "1d", 0.5, 0.5, 0.5]], "relaxed_in": "r²SCAN", "starting_structure": "a calculated one from the Materials Project"}, "values": {"unscreened_plasma_energy_of_free_electrons_eV": 2.79, "least_unscreened_plasma_energy_over_polarisations_eV": 2.54, "polarisation_of_plasmon_and_onset": "across c", "lowest_plasmon_eV": 8.99, "interband_onset_eV": null, "reflectance_percent": {"450 nm": 68, "550 nm": 67, "633 nm": 61, "650 nm": 61}, "permittivity_at_633_nm": {"ε1": 14, "ε2": 41}, "interband_ε2": {"0.5 eV": 1.1, "0.75 eV": 6.4, "1 eV": 21, "1.25 eV": 33, "1.5 eV": 37, "2 eV": 42, "3 eV": 14, "5 eV": 6.0}, "colour_CIELAB": {"L*": 85, "a*": -5, "b*": -1, "C*": 5}, "sunlight_absorbed_by_an_opaque_piece_percent": 40, "daylight_through_a_10_nm_film_percent": 9, "width_of_hyperbolic_range_eV": 0.0, "absorption_of_a_small_sphere_in_water_um2_per_um3": {"400 to 700 nm": 9.7, "700 to 1350 nm": 2.2}, "mean_interband_ε2_from_800_to_2500_nm": 20}, "ground_state": {"method": "r²SCAN", "program": "dft", "energy_above_hull_meV_per_atom": 0, "magnetic_order": "antiferromagnetic"}, "notes_on_the_results": {"notes": ["The free electrons' plasma energy is 2.79 eV (2.9 across c and 2.5 along c). The plasmon is given for light polarised across c, where the crystal conducts best. That polarisation's ε₁ first rises through zero at 0.47 eV, but with an ε₂ of 9.5 that is too damped to count as a plasmon. The lowest zero that is sharp, or has little loss, is the plasmon at 8.99 eV.", "Up to 8 eV, the mean ε₂ of the transitions between bands has a local peak of 46 at 2.2 eV. For light polarised across c, the ε₂ of the transitions between bands is already over 1 at 0.3 eV, the lowest energy that is looked at, so no onset is given. A clear window, in which it stays under 1 just above the plasmon, is looked for only where the plasmon lies under 5 eV.", "The absorption of a small sphere of it in water has no strong, clear peak between 0.5 and 5 eV, but rises to 90 μm² per μm³ by 5 eV. The sphere's plasmon needs ε₁ near −3.5 and a small ε₂.", "From 2.20 eV to 2.27 eV, ε₁ is negative for one polarisation and positive for another. But to count as hyperbolic it has to be larger in size than ε₂ in both, and no such range is 0.05 eV wide. Within that stretch it comes nearest at 2.24 eV, where ε is −3.5 + 43i across c and 5.0 + 54i along c.", "The remaining notes are on the crystal's structure and ground state.", "The crystal's relaxation began in space group Pm-3m with 2 atoms in the primitive cell, and didn't keep that symmetry.", "Against the structure on which the magnetic orders were first compared, the lowest one's relaxation strains the crystal by up to 15.3%."]}, "run_times": {"this_property": ["r²SCAN single point with independent-particle optics (4 atoms, 3,528 k-points, 39 empty bands, spin-polarised): 23 min on 4 vCPUs (AMD EPYC)."]}}